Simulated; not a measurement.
{"formula": "Tl2GeTeO6", "space_group": "R3", "property": "Bader charges", "method": {"name": "r²SCAN+rVV10, with Bader's analysis of the density", "program": "our DFT code", "known_error": "In our tests on over 100 crystals, our DFT code's and VASP's mean charges of an element differed by 0.01 e in the median, and by about 0.3 e at most, in perchlorates, where our DFT code's match a calculation with all the electrons."}, "notes": ["A Bader charge is not an oxidation state: in a salt it's usually smaller, and in an alloy it also counts how the atoms share the space.", "Our own script averages the atoms' charges, and gives any maximum of the density on a bond between two like atoms of a non-metal or metalloid to those atoms.", "The values leave out spin–orbit coupling.", "The remaining notes are on the crystal's structure and ground state.", "The gap in r²SCAN+rVV10 is typically 20 to 30% too narrow, by our tests.", "With spin–orbit coupling a gap in r²SCAN+rVV10 is usually too narrow, so it needn't be nearer the real one than the gap without."], "values": {"mean_charges_e": {"Tl": 0.76, "Ge": 2.53, "Te": 3.4, "O": -1.24}, "mean_basin_volumes_Å3": {"Tl": 30.6, "Ge": 6.2, "Te": 8.7, "O": 14.1}}, "structure": {"cell": {"a": 5.097, "c": 21.817}, "sites": [["Tl", "3a", 0, 0, 0], ["Tl", "3a", 0, 0, 0.2436], ["Ge", "3a", 0, 0, 0.4551], ["Te", "3a", 0, 0, 0.7884], ["O", "9b", 0.0045, 0.6209, 0.1709], ["O", "9b", 0.0044, 0.3836, 0.0725]], "relaxed_in": "r²SCAN+rVV10", "starting_structure": "a calculated one, made by putting other elements into a structure from the Materials Project or the Crystallography Open Database and relaxing it with the learned potential PET-OMat"}, "ground_state": {"method": "r²SCAN+rVV10", "program": "our DFT code", "energy_above_hull_meV_per_atom": 0, "magnetic_order": "none"}, "run_times": {"this_property": ["Our DFT code, r²SCAN+rVV10 single point with Bader charges (10 atoms, 256 k-points): 40 s on 4 vCPUs (Intel Xeon)."]}}